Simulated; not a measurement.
{"material": "Ba₀.₅Ca₀.₅SnO₃/Ba₀.₅Pb₀.₅HfO₃ on Ba₀.₅Pb₀.₅HfO₃(001)", "family": "junctions of perovskite oxides", "design": {"substrate": "Ba0.5Pb0.5HfO3", "face": "001", "first": "Ba0.5Ca0.5SnO3", "second": "Ba0.5Pb0.5HfO3"}, "junction": "Ba₀.₅Ca₀.₅SnO₃/Ba₀.₅Pb₀.₅HfO₃ on Ba₀.₅Pb₀.₅HfO₃(001)", "structure": "perovskite", "substrate": "Ba₀.₅Pb₀.₅HfO₃", "face": "(001)", "method": {"program": "dft", "version": "0.2.0 for most permittivities and relaxations of superlattices", "settings": "PAW at 520 eV. Each layer is relaxed in r²SCAN as a strained bulk crystal. Its band edges are those of a dielectric-dependent hybrid, which is PBE0 with its share of exact exchange set once to the inverse of the layer's electronic permittivity in r²SCAN. r²SCAN adds the shifts from a finer k-mesh and from spin–orbit coupling. The potentials at the atoms of an r²SCAN superlattice line up the two layers, whose middles are held while the interfaces relax, and the barriers are the mean of its two interfaces'."}, "check_against_measurements": {"summary": "The barrier for holes was compared with five measured junctions (Schafranek et al., 2011; Treske et al., 2015; Baniecki et al., 2017; Kim et al., 2019; Hoffmann et al., 2026), which are too few for a verdict. Two of the five are photoemission values that their authors think 0.3 and 0.4 eV too small, and two more junctions were left out since laboratories disagree. Its mean error was 0.58 eV in a value, more than the measured values' mean size of 0.34 eV, and 0.43 eV in a change between two junctions, which beats predicting no change (0.73 eV) only through one of the five. Two barriers calculated as 1.1 eV were measured as 0.16 and 0.30 eV, and one calculated as −0.54 eV as 0.15 eV. HSE06, which hadn't been chosen beforehand, did better on the same five, with 0.37 eV in a value and 0.16 eV in a change. The barrier for electrons did worse than predicting no change, with a mean error of 1.2 eV on six junctions, whose values were derived from valence offsets and gaps, or from tunnelling fits that their authors call underestimates (Kim et al., 2017 and 2019; Cho et al., 2021). Alloys and the gaps are unchecked.", "properties": {"barrier for holes": {"bar": "missed, with too few cases, an error in a change of 0.43 eV, against a bar of 0.35 and 0.73 for predicting no change, and an error in a value of 0.58 eV, against a bar of 0.17", "least_change_taken_as_resolved": "0.75 eV"}}, "failed": {"barrier for electrons": "an error in a change of 0.83 eV, against a bar of 0.13 and 0.27 for predicting no change"}}, "warnings": "An alloy is one small ordered cell, the interfaces are undoped, and the atoms don't vibrate. Whether a layer could be grown, or would relax its strain, separate or take another structure, is untested. Each bulk layer keeps a centre of inversion, so a ferroelectric is calculated unpolarised. The superlattice's free planes can polarise. In five junctions with a titanate, barring their moves in the plane changed the r²SCAN line-up by up to 0.05 eV. Relaxed in the DFT code's r²SCAN, eleven alloys' lattice constants lay from 0.1% below to 0.8% above the interpolated ones, so an alloy's strains can be out by that much. Two B cations in equal amounts are in rock-salt order, whose gap may be far from a random alloy's. The layers share an AO plane at one interface and a BO₂ plane at the other, and the barriers are the mean of the two. Those planes leave no charge even where the cations' valences differ, so any electron gas is left out.", "definitions": "The barrier for electrons is the second layer's conduction edge less the first's, and that for holes is the first's valence edge less the second's. Of the four methods, the last is the result, and the only one that the check against measurements speaks of. The substrate only sets the lattice in the plane. Strain is positive under tension, against a lattice that in an alloy is interpolated linearly between calculated ones.", "barriers_from_the_first_layer_into_the_second_eV": {"r²SCAN": {"electrons": 2.349, "holes": -0.503}, "HSE06": {"electrons": 2.545, "holes": -0.843}, "dielectric-dependent hybrid": {"electrons": 2.468, "holes": -1.013}, "that hybrid with spin–orbit coupling": {"electrons": 1.879, "holes": -1.016}}, "calculated_alignment": "staggered (type II)", "layers": [{"material": "Ba₀.₅Ca₀.₅SnO₃", "is_an_ordered_model_of_an_alloy": true, "strains_along_the_cell_vectors_in_the_plane_percent": [2.52, 2.52], "principal_strains_in_the_plane_percent": [2.52, 2.52], "strain_along_the_growth_percent": -1.25, "mean_bonds_A": {"Sn–O": 2.084}, "mean_B_O_B_angles_degrees": {"in the plane": 161.5, "across the plane": 154.1}, "electronic_permittivity_r2scan": 4.25, "share_of_exact_exchange": 0.235, "orbitals_of_the_edges_r2scan": {"valence": {"O 2p": 0.986, "Ba 5p": 0.012}, "conduction": {"O 2s": 0.219, "O 2p": 0.231, "Sn 5s": 0.456, "Ba 6s": 0.047, "Ca 4s": 0.039}}, "gap_eV": {"r²SCAN": 2.152, "HSE06": 3.042, "dielectric-dependent hybrid": 3.619, "that hybrid with spin–orbit coupling": 3.622}, "structure_before_relaxing_A": {"symbols": ["O", "O", "O", "O", "O", "O", "O", "O", "O", "O", "O", "O", "Sn", "Sn", "Sn", "Sn", "Ba", "Ca", "Ba", "Ca"], "cell": [[5.861, 0.0, 0.0], [0.0, 5.861, 0.0], [0.0, 0.0, 7.966208]], "positions": [[1.318725, 1.611775, -0.199132], [4.249225, 1.318725, 0.199132], [1.611775, 4.542275, -0.199132], [4.542275, 4.249225, 0.199132], [0.293084, 0.0, 1.991552], [2.637416, 2.9305, 1.991552], [1.318725, 1.611775, 4.182236], [4.249225, 1.318725, 3.783972], [1.611775, 4.542275, 4.182236], [4.542275, 4.249225, 3.783972], [-0.293084, 0.0, 5.974656], [3.223584, 2.9305, 5.974656], [0.0, 0.0, 0.0], [2.9305, 2.9305, 0.0], [0.0, 0.0, 3.983104], [2.9305, 2.9305, 3.983104], [2.9305, 0.0, 1.991552], [0.0, 2.9305, 1.991552], [2.9305, 0.0, 5.974656], [0.0, 2.9305, 5.974656]]}, "structure_after_relaxing_A": {"symbols": ["O", "O", "O", "O", "O", "O", "O", "O", "O", "O", "O", "O", "Sn", "Sn", "Sn", "Sn", "Ba", "Ca", "Ba", "Ca"], "cell": [[5.861, 0.0, 0.0], [0.0, 5.861, 0.0], [0.0, 0.0, 7.984624]], "positions": [[1.2792, 1.649196, 7.620626], [4.295524, 1.368701, 0.180122], [1.565476, 4.492299, 7.804502], [4.5818, 4.211804, 0.363998], [0.298119, 0.302561, 1.996156], [2.443833, 2.84108, 1.996156], [1.2792, 1.649196, 4.35631], [4.295524, 1.368701, 3.81219], [1.565476, 4.492299, 4.172435], [4.5818, 4.211804, 3.628314], [5.562881, -0.302561, 5.988468], [3.417167, 3.01992, 5.988468], [-0.0, -0.0, -0.0], [2.9305, 2.9305, -0.0], [-0.0, -0.0, 3.992312], [2.9305, 2.9305, 3.992312], [2.946867, -0.076122, 1.996156], [-0.021544, 2.747387, 1.996156], [2.914133, 0.076122, 5.988468], [0.021544, 3.113613, 5.988468]]}}, {"material": "Ba₀.₅Pb₀.₅HfO₃", "is_an_ordered_model_of_an_alloy": true, "strains_along_the_cell_vectors_in_the_plane_percent": [0.0, 0.0], "principal_strains_in_the_plane_percent": [0.0, 0.0], "strain_along_the_growth_percent": 0.48, "mean_bonds_A": {"Hf–O": 2.087}, "mean_B_O_B_angles_degrees": {"in the plane": 169.5, "across the plane": 165.3}, "electronic_permittivity_r2scan": 4.97, "share_of_exact_exchange": 0.201, "orbitals_of_the_edges_r2scan": {"valence": {"O 2p": 0.79, "Pb 6s": 0.201}, "conduction": {"O 2s": 0.02, "O 2p": 0.037, "Hf 5d": 0.765, "Pb 6p": 0.173}}, "gap_eV": {"r²SCAN": 3.998, "HSE06": 4.745, "dielectric-dependent hybrid": 5.075, "that hybrid with spin–orbit coupling": 4.485}, "structure_before_relaxing_A": {"symbols": ["O", "O", "O", "O", "O", "O", "O", "O", "O", "O", "O", "O", "Hf", "Hf", "Hf", "Hf", "Ba", "Pb", "Ba", "Pb"], "cell": [[5.861, 0.0, 0.0], [0.0, 5.861, 0.0], [0.0, 0.0, 8.288]], "positions": [[1.318725, 1.611775, -0.207218], [4.249225, 1.318725, 0.207218], [1.611775, 4.542275, -0.207218], [4.542275, 4.249225, 0.207218], [0.293025, 0.0, 2.072], [2.637475, 2.9305, 2.072], [1.318725, 1.611775, 4.351218], [4.249225, 1.318725, 3.936782], [1.611775, 4.542275, 4.351218], [4.542275, 4.249225, 3.936782], [-0.293025, 0.0, 6.216], [3.223525, 2.9305, 6.216], [0.0, 0.0, 0.0], [2.9305, 2.9305, 0.0], [0.0, 0.0, 4.144], [2.9305, 2.9305, 4.144], [2.9305, 0.0, 2.072], [0.0, 2.9305, 2.072], [2.9305, 0.0, 6.216], [0.0, 2.9305, 6.216]]}, "structure_after_relaxing_A": {"symbols": ["O", "O", "O", "O", "O", "O", "O", "O", "O", "O", "O", "O", "Hf", "Hf", "Hf", "Hf", "Ba", "Pb", "Ba", "Pb"], "cell": [[5.861, 0.0, 0.0], [0.0, 5.861, 0.0], [0.0, 0.0, 8.32805]], "positions": [[1.369817, 1.560698, 8.142281], [4.288241, 1.357711, 0.002124], [1.572759, 4.503289, 8.325926], [4.491183, 4.300302, 0.185769], [0.128019, 0.235033, 2.082012], [2.692966, 2.805257, 2.082012], [1.369817, 1.560698, 4.349794], [4.288241, 1.357711, 4.161901], [1.572759, 4.503289, 4.166149], [4.491183, 4.300302, 3.978256], [5.732981, -0.235033, 6.246037], [3.168034, 3.055743, 6.246037], [0.0, -0.0, 0.0], [2.9305, 2.9305, 0.0], [0.0, -0.0, 4.164025], [2.9305, 2.9305, 4.164025], [2.967177, -0.037215, 2.082012], [0.162294, 2.766347, 2.082012], [2.893823, 0.037215, 6.246037], [-0.162294, 3.094653, 6.246037]]}}], "superlattice": {"thicknesses_A": {"Ba₀.₅Ca₀.₅SnO₃": 22.0, "Ba₀.₅Pb₀.₅HfO₃": 27.1}, "atoms_held": [1, 3, 6, 8, 11, 14, 17, 20, 23, 26, 29, 31, 34, 36, 39, 42, 45, 48, 51, 53, 56, 59, 63, 66, 70, 73, 76, 79, 82, 85, 89, 92, 95, 98, 102, 105, 108, 111, 115, 118], "structure_before_relaxing_A": {"symbols": ["O", "O", "O", "O", "O", "O", "O", "O", "O", "O", "O", "O", "O", "O", "O", "O", "O", "O", "O", "O", "O", "O", "O", "O", "O", "O", "O", "O", "O", "O", "O", "O", "O", "Sn", "Sn", "Sn", "Sn", "Sn", "Sn", "Sn", "Sn", "Sn", "Sn", "Sn", "Ba", "Ba", "Ba", "Ca", "Ca", "Ca", "Ba", "Ba", "Ca", "Ca", "Ca", "O", "O", "O", "O", "O", "O", "O", "O", "O", "O", "O", "O", "O", "O", "O", "O", "O", "O", "O", "O", "O", "O", "O", "O", "O", "O", "O", "O", "O", "O", "O", "O", "O", "O", "O", "O", "O", "O", "O", "Hf", "Hf", "Hf", "Hf", "Hf", "Hf", "Hf", "Hf", "Hf", "Hf", "Hf", "Hf", "Hf", "Ba", "Ba", "Ba", "Pb", "Pb", "Pb", "Ba", "Ba", "Ba", "Ba", "Pb", "Pb", "Pb"], "cell": [[5.861, 0.0, 0.0], [0.0, 5.861, 0.0], [0.0, 0.0, 49.023878]], "positions": [[1.2792, 1.649196, 48.65988], [1.2792, 1.649196, 7.620626], [1.2792, 1.649196, 15.60525], [4.295524, 1.368701, 8.164746], [4.295524, 1.368701, 16.14937], [1.565476, 4.492299, 48.843756], [1.565476, 4.492299, 7.804502], [1.565476, 4.492299, 15.789126], [4.5818, 4.211804, 8.348622], [4.5818, 4.211804, 16.333246], [0.298119, 0.302561, 1.996156], [0.298119, 0.302561, 9.98078], [0.298119, 0.302561, 17.965404], [2.443833, 2.84108, 1.996156], [2.443833, 2.84108, 9.98078], [2.443833, 2.84108, 17.965404], [1.2792, 1.649196, 4.35631], [1.2792, 1.649196, 12.340934], [1.2792, 1.649196, 20.325558], [4.295524, 1.368701, 3.81219], [4.295524, 1.368701, 11.796814], [4.295524, 1.368701, 19.781438], [1.565476, 4.492299, 4.172435], [1.565476, 4.492299, 12.157059], [1.565476, 4.492299, 20.141683], [4.5818, 4.211804, 3.628314], [4.5818, 4.211804, 11.612938], [4.5818, 4.211804, 19.597562], [5.562881, 5.558439, 5.988468], [5.562881, 5.558439, 13.973092], [3.417167, 3.01992, 5.988468], [3.417167, 3.01992, 13.973092], [3.417167, 3.01992, 21.957716], [-0.0, 0.0, -0.0], [-0.0, 0.0, 7.984624], [-0.0, 0.0, 15.969248], [2.9305, 2.9305, 7.984624], [2.9305, 2.9305, 15.969248], [-0.0, 0.0, 3.992312], [-0.0, 0.0, 11.976936], [-0.0, 0.0, 19.96156], [2.9305, 2.9305, 3.992312], [2.9305, 2.9305, 11.976936], [2.9305, 2.9305, 19.96156], [2.946867, 5.784878, 1.996156], [2.946867, 5.784878, 9.98078], [2.946867, 5.784878, 17.965404], [5.839456, 2.747387, 1.996156], [5.839456, 2.747387, 9.98078], [5.839456, 2.747387, 17.965404], [2.914133, 0.076122, 5.988468], [2.914133, 0.076122, 13.973092], [0.021544, 3.113613, 5.988468], [0.021544, 3.113613, 13.973092], [0.021544, 3.113613, 21.957716], [1.369817, 1.560698, 23.85396], [1.369817, 1.560698, 32.18201], [1.369817, 1.560698, 40.51006], [4.288241, 1.357711, 24.041853], [4.288241, 1.357711, 32.369903], [4.288241, 1.357711, 40.697953], [4.288241, 1.357711, 0.002124], [1.572759, 4.503289, 24.037605], [1.572759, 4.503289, 32.365655], [1.572759, 4.503289, 40.693705], [4.491183, 4.300302, 24.225498], [4.491183, 4.300302, 32.553548], [4.491183, 4.300302, 40.881598], [4.491183, 4.300302, 0.185769], [0.128019, 0.235033, 26.121741], [0.128019, 0.235033, 34.449791], [0.128019, 0.235033, 42.777841], [2.692966, 2.805257, 26.121741], [2.692966, 2.805257, 34.449791], [2.692966, 2.805257, 42.777841], [1.369817, 1.560698, 28.389523], [1.369817, 1.560698, 36.717573], [1.369817, 1.560698, 45.045623], [4.288241, 1.357711, 28.20163], [4.288241, 1.357711, 36.52968], [4.288241, 1.357711, 44.85773], [1.572759, 4.503289, 28.205878], [1.572759, 4.503289, 36.533928], [1.572759, 4.503289, 44.861978], [4.491183, 4.300302, 28.017985], [4.491183, 4.300302, 36.346035], [4.491183, 4.300302, 44.674085], [5.732981, 5.625967, 21.957716], [5.732981, 5.625967, 30.285766], [5.732981, 5.625967, 38.613816], [5.732981, 5.625967, 46.941866], [3.168034, 3.055743, 30.285766], [3.168034, 3.055743, 38.613816], [3.168034, 3.055743, 46.941866], [-0.0, -0.0, 24.039729], [-0.0, -0.0, 32.367779], [-0.0, -0.0, 40.695829], [2.9305, 2.9305, 24.039729], [2.9305, 2.9305, 32.367779], [2.9305, 2.9305, 40.695829], [2.9305, 2.9305, 0.0], [-0.0, -0.0, 28.203754], [-0.0, -0.0, 36.531804], [-0.0, -0.0, 44.859854], [2.9305, 2.9305, 28.203754], [2.9305, 2.9305, 36.531804], [2.9305, 2.9305, 44.859854], [2.967177, 5.823785, 26.121741], [2.967177, 5.823785, 34.449791], [2.967177, 5.823785, 42.777841], [0.162294, 2.766347, 26.121741], [0.162294, 2.766347, 34.449791], [0.162294, 2.766347, 42.777841], [2.893823, 0.037215, 21.957716], [2.893823, 0.037215, 30.285766], [2.893823, 0.037215, 38.613816], [2.893823, 0.037215, 46.941866], [5.698706, 3.094653, 30.285766], [5.698706, 3.094653, 38.613816], [5.698706, 3.094653, 46.941866]]}, "structure_after_relaxing_A": {"symbols": ["O", "O", "O", "O", "O", "O", "O", "O", "O", "O", "O", "O", "O", "O", "O", "O", "O", "O", "O", "O", "O", "O", "O", "O", "O", "O", "O", "O", "O", "O", "O", "O", "O", "Sn", "Sn", "Sn", "Sn", "Sn", "Sn", "Sn", "Sn", "Sn", "Sn", "Sn", "Ba", "Ba", "Ba", "Ca", "Ca", "Ca", "Ba", "Ba", "Ca", "Ca", "Ca", "O", "O", "O", "O", "O", "O", "O", "O", "O", "O", "O", "O", "O", "O", "O", "O", "O", "O", "O", "O", "O", "O", "O", "O", "O", "O", "O", "O", "O", "O", "O", "O", "O", "O", "O", "O", "O", "O", "O", "Hf", "Hf", "Hf", "Hf", "Hf", "Hf", "Hf", "Hf", "Hf", "Hf", "Hf", "Hf", "Hf", "Ba", "Ba", "Ba", "Pb", "Pb", "Pb", "Ba", "Ba", "Ba", "Ba", "Pb", "Pb", "Pb"], "cell": [[5.861, 0.0, 0.0], [0.0, 5.861, 0.0], [0.0, 0.0, 49.023878]], "positions": [[1.372379, 1.553293, 48.731092], [1.2792, 1.649196, 7.620626], [1.273212, 1.656407, 15.612198], [4.295524, 1.368701, 8.164746], [4.287262, 1.358927, 16.143428], [1.580564, 4.49419, 48.920882], [1.565476, 4.492299, 7.804502], [1.572193, 4.498232, 15.809933], [4.5818, 4.211804, 8.348622], [4.588026, 4.206841, 16.339727], [0.253677, 0.333711, 1.989539], [0.298119, 0.302561, 9.98078], [0.278285, 0.313392, 17.978624], [2.542523, 2.814707, 2.006333], [2.443833, 2.84108, 9.98078], [2.461236, 2.821187, 17.974583], [1.256005, 1.684746, 4.341738], [1.2792, 1.649196, 12.340934], [1.256189, 1.661239, 20.338114], [4.281667, 1.350679, 3.856697], [4.295524, 1.368701, 11.796814], [4.274326, 1.342725, 19.861862], [1.59019, 4.519435, 4.111699], [1.565476, 4.492299, 12.157059], [1.579991, 4.505444, 20.1175], [4.611842, 4.199523, 3.628875], [4.5818, 4.211804, 11.612938], [4.60857, 4.172591, 19.626859], [5.578682, 5.54911, 5.986871], [5.562881, 5.558439, 13.973092], [3.410006, 3.037731, 5.991289], [3.417167, 3.01992, 13.973092], [3.329326, 3.04959, 21.977964], [0.015235, -0.013539, -0.037384], [0.0, 0.0, 7.984624], [-0.000475, 0.001957, 15.975893], [2.9305, 2.9305, 7.984624], [2.935177, 2.928943, 15.974401], [0.00306, 0.00697, 3.986319], [0.0, 0.0, 11.976936], [-0.003058, -0.008952, 19.982357], [2.946366, 2.936955, 3.99452], [2.9305, 2.9305, 11.976936], [2.920934, 2.925041, 19.979844], [2.965795, 5.806056, 1.959936], [2.946867, 5.784878, 9.98078], [2.951375, 5.782451, 17.987176], [5.925538, 2.766013, 2.076219], [5.839456, 2.747387, 9.98078], [5.861509, 2.754477, 17.964213], [2.911266, 0.078339, 5.979657], [2.914133, 0.076122, 13.973092], [0.011152, 3.110823, 6.000228], [0.021544, 3.113613, 13.973092], [-0.059062, 3.088931, 21.879095], [1.252393, 1.685095, 23.707352], [1.369817, 1.560698, 32.18201], [1.367271, 1.562742, 40.502611], [4.229135, 1.326996, 24.103802], [4.288241, 1.357711, 32.369903], [4.286495, 1.35437, 40.705533], [4.317246, 1.356341, 0.022841], [1.597921, 4.556926, 23.992179], [1.572759, 4.503289, 32.365655], [1.576736, 4.506455, 40.689651], [4.517864, 4.279146, 24.289309], [4.491183, 4.300302, 32.553548], [4.494927, 4.296855, 40.883896], [4.579749, 4.224465, 0.273989], [0.173699, 0.240312, 26.103743], [0.128019, 0.235033, 34.449791], [0.149244, 0.233674, 42.780746], [2.654571, 2.805918, 26.101511], [2.692966, 2.805257, 34.449791], [2.679807, 2.801384, 42.775042], [1.420542, 1.510129, 28.416184], [1.369817, 1.560698, 36.717573], [1.401955, 1.531909, 45.063367], [4.324476, 1.397207, 28.173577], [4.288241, 1.357711, 36.52968], [4.322863, 1.388296, 44.829535], [1.533877, 4.467836, 28.214528], [1.572759, 4.503289, 36.533928], [1.540539, 4.468065, 44.877526], [4.456915, 4.334522, 27.988531], [4.491183, 4.300302, 36.346035], [4.446102, 4.350075, 44.634351], [5.628131, 5.560976, 21.983207], [5.718203, 5.62403, 30.279856], [5.732981, 5.625967, 38.613816], [5.686974, 5.620172, 46.944052], [3.177896, 3.061077, 30.278801], [3.168034, 3.055743, 38.613816], [3.190524, 3.055067, 46.934058], [-0.013502, 0.016228, 24.037037], [0.0, 0.0, 32.367779], [0.001468, 7.2e-05, 40.695956], [2.932447, 2.947285, 24.03336], [2.9305, 2.9305, 32.367779], [2.929043, 2.9308, 40.695372], [2.931917, 2.913848, -0.037246], [0.004012, 0.012279, 28.195776], [0.0, 0.0, 36.531804], [0.000832, -0.009322, 44.855937], [2.913885, 2.928458, 28.194715], [2.9305, 2.9305, 36.531804], [2.951678, 2.931221, 44.852733], [2.962085, 5.823412, 26.148498], [2.967177, 5.823785, 34.449791], [2.964476, 5.826572, 42.772168], [0.093349, 2.819583, 26.066542], [0.162294, 2.766347, 34.449791], [0.16029, 2.765021, 42.784435], [2.895331, 0.065506, 22.016484], [2.897764, 0.034466, 30.284167], [2.893823, 0.037215, 38.613816], [2.906402, 0.028772, 46.894445], [5.693583, 3.103827, 30.274212], [5.698706, 3.094653, 38.613816], [5.79642, 3.044743, 46.990639]]}}, "run_times": ["r²SCAN relaxation of a strained layer in the DFT code, 4 runs (20 atoms): 64 to 112 s each on 16 vCPUs (AMD EPYC).", "r²SCAN bands and permittivity of a strained layer in the DFT code, 2 runs (20 atoms): 110 to 286 s each on 16 vCPUs (AMD EPYC, Intel Xeon).", "r²SCAN, HSE06, dielectric-dependent hybrid and spin–orbit levels of a strained layer in the DFT code, 2 runs (20 atoms): 154 to 301 s each on 16 vCPUs (AMD EPYC).", "r²SCAN relaxation of the superlattice (120 atoms): 322 s on 16 vCPUs (AMD EPYC)."]}